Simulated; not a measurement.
{"formula": "YNi9Cu2", "space_group": "P4/mbm", "property": "relaxed structure and formation energy", "method": {"name": "r²SCAN", "program": "dft", "known_error": "On magnetic metals in our tests, it missed measured formation enthalpies by 0.08 eV per atom and volumes by 2% on average. Its competing phases and elements may have used any of our builds. Put on one zero, their energies agreed within 0.13 meV per atom in nine of ten, but about one magnetic run in fifty ended in another state."}, "notes": ["A learned potential took the relaxation's first steps, and DFT finished it. No distortion of lower symmetry was looked for, except any that an order of spins or orbitals brings, so the crystal may be unstable against one.", "The hull is built from a list of measured and predicted phases of these elements, in the same method. Most of those were relaxed by a learned potential and then loosely by DFT, which in a few left the potential's cell as it was.", "In our tests the cohesive energies of 22 transition metals missed by 0.4 eV per atom on average, and a compound carries its elements' errors in proportion.", "The states at the Fermi level are averaged over about 0.1 eV.", "A label such as Ni1 counts that element's sites, in the structure's order.", "The formation energy is relative to hcp Y (ferromagnetic in r²SCAN, unlike the real metal; the moments lower that metal by about 40 meV per Y atom), ferromagnetic fcc Ni and fcc Cu.", "Our list of phases has no other structure of this formula, so none was compared.", "r²SCAN can give a metal moments that are too large, or that the real one lacks, and can choose the wrong order."], "values": {"formation_energy_eV_per_atom": -0.121, "energy_above_hull_meV_per_atom": 25, "cohesive_energy_eV_per_atom": 4.6, "band_gap_eV": 0.0, "states_at_fermi_level_per_eV_per_atom": 0.56, "unenhanced_sommerfeld_coefficient_mJ_per_K2_per_mol_of_atoms": 1.32, "density_g_per_cm3": 8.45, "volume_Å3_per_atom": 12.19, "magnetic_order": "ferromagnetic", "kind_of_order_is_decided_in_this_method": true, "net_moment_μB_per_formula_unit": 5.17, "dimensions_of_bonding": 3, "is_polar": false, "nearest_neighbours_Å": {"Ni–Ni": 2.23, "Cu–Cu": 2.56, "Y–Ni": 2.92}, "neighbours": {"Y": "16 Ni (8 at 2.92 and 8 at 3.12 Å) and 4 Cu at 3.19 Å", "Ni1": "8 Ni (4 at 2.34 and 4 at 2.35 Å) and 4 Cu at 2.66 Å [icosahedron]", "Ni2": "8 Ni at 2.35 to 2.49 Å, 2 Cu at 2.74 Å and 2 Y at 2.92 Å [distorted icosahedron]", "Ni3": "7 Ni at 2.23 to 2.45 Å, 3 Cu (1 at 2.57 and 2 at 2.62 Å) and 2 Y at 3.12 Å [icosahedron]", "Cu": "1 Cu at 2.56 Å, 12 Ni at 2.57 to 2.74 Å and 2 Y at 3.19 Å"}, "lowest_mixture_of_other_formulas": [{"formula": "YNi5", "space_group": "P6/mmm", "share_of_atoms": 0.5, "formation_energy_eV_per_atom": -0.292, "structure_is_from": "the Materials Project"}, {"formula": "Ni", "share_of_atoms": 0.333}, {"formula": "Cu", "share_of_atoms": 0.167}], "energy_above_that_mixture_meV_per_atom": 25}, "structure": {"cell": {"a": 7.919, "c": 4.665}, "sites": [["Y", "2a", 0, 0, 0], ["Ni", "2c", 0, 0.5, 0.5], ["Ni", "8j", 0.066, 0.2113, 0.5], ["Ni", "8k", 0.1785, 0.6785, 0.239], ["Cu", "4g", 0.3856, 0.8856, 0]], "relaxed_in": "r²SCAN", "before_relaxation": {"source": "a calculated one from the Alexandria database", "space_group": "P4/mbm", "cell": {"a": 7.998, "c": 4.714}, "sites": [["Y", "2a", 0, 0, 0], ["Ni", "2c", 0, 0.5, 0.5], ["Ni", "8j", 0.0643, 0.2105, 0.5], ["Ni", "8k", 0.1789, 0.6789, 0.2396], ["Cu", "4g", 0.3853, 0.8853, 0]]}}, "notes_on_the_results": {"notes": ["The relaxed crystal is itself among the listed phases, one from Alexandria."]}, "run_times": {"relaxation_and_ground_state": ["The learned potential PET-OMat, first guess at the structure, which DFT may not use (24 atoms): 9 s on 4 vCPUs (Intel Xeon).", "r²SCAN single point, 2 runs (24 atoms): 18 s (128 k-points, light settings) and 41 s (45 k-points, spin-polarised) on 4 vCPUs.", "r²SCAN single point, 13 runs (spin-polarised): from 9 s (24 atoms, 128 k-points, light settings) to 3.0 min (48 atoms, 150 k-points) on 16 vCPUs, summing to 12 min.", "r²SCAN relaxation, 3 runs (spin-polarised, 4 steps): from 18 s (24 atoms, 128 k-points) to 4.8 min (48 atoms, 64 k-points) on 16 vCPUs, summing to 5.8 min.", "r²SCAN single point, 2 runs (24 atoms, 128 k-points, spin-polarised, light settings): 2.2 to 5.8 min each on 32 vCPUs (Intel Xeon).", "r²SCAN single point, 3 runs (48 atoms, 64 k-points, spin-polarised, light settings): 49 s to 2.6 min each on 16 vCPUs, summing to 5.3 min.", "r²SCAN single point, with its SCF unconverged (24 atoms, 128 k-points, spin-polarised, light settings): 5.5 min on 16 vCPUs (Intel Xeon).", "r²SCAN single point with band energies (24 atoms, 300 k-points, bands at 98 k-points, spin-polarised): 1.7 min on 16 vCPUs (Intel Xeon).", "Together these used 12 vCPU-hours."]}}